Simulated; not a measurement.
{"material": "amorphous Ti₀.₇Ca₀.₃O₁.₇ on Si₃Ge", "family": "amorphous insulators on silicon, germanium and other cubic channels", "design": {"channel": "Si3Ge", "host": "Ti", "guest": "Ca", "share": 0.3, "nitrogen": 0}, "what": "one periodic stack of amorphous Ti₀.₇Ca₀.₃O₁.₇ and Si₃Ge(001), with two interfaces", "formula": "Ca13Ti31Ge24O91Si64", "method": "A stack is periodic, with two abrupt interfaces on Si₃Ge(001), and has no native oxide, interlayer, hydrogen or fixed charge. The insulator has just enough extra anions to take the electrons of the faces' cut bonds. The channel is an unstrained, ordered cell of eight atoms, and not a random alloy. The insulator was melted and quenched between the faces by the learned potential PET-MAD, with every mass set to 25 u, under restraints that keep the channel whole, its back bonds free of anions, the anions apart and the film unpolarised. Then r²SCAN relaxed it for up to about eight steps at one k-point, with the channel's inner planes held, and lined up the two sides by the potentials at their atoms. The insulator's edges are medians over 6 cells of the glass alone, which PET-MAD quenched and r²SCAN relaxed. They are from PBE0 with 1/ε∞ of exact exchange, in one snapshot of PET-MAD's zero-point and 300 K vibrations. The channel's edges are HSE06's at r²SCAN's lattice, with the valence edge raised as spin–orbit coupling raises r²SCAN's. The code is our DFT code, but for the channel's lattice and spin–orbit shift and the glass's ε∞, which are VASP's.", "check_against_measurements": {"summary": "This method failed its check, against internal photoemission from one group on 12 channels and photoemission from seven groups on silicon. Between channels, a change in the insulator's conduction edge over the channel's valence edge was 0.68 eV off (root mean square), where 0.5 was allowed and predicting no change gives 0.70. A change of insulator was 0.69 eV off for electrons, against 0.64, and 0.87 for holes, against 0.92. Without silica, both were about twice as far off as predicting no change. Against internal photoemission, the conduction edges of insulators other than silica lay 0.5 eV too low on silicon, on average, and 0.5 eV too high on germanium. Barriers for holes were 0.7 eV too high on average, and Al₂O₃'s and HfO₂'s on silicon 0.9 to 2.3 eV too high. Nine of the alloy channels weren't compared, SiGe among them. The channel's gap, which the barrier for electrons subtracts, is unchecked, as are the density, the permittivity and the bonds.", "properties": {}}, "caveats": ["The potential feels no long-range field, and it sets where the ions near the interface end up, and so the interface's dipole. Melting eight pairs again in r²SCAN moved their mean barriers by up to 0.7 eV, and the standard errors leave that out.", "A stack has a gap if r²SCAN gives it over 0.3 eV at its one k-point. The others are averaged in, and the mean is unsound if they are the majority.", "By our own rule, a cell is partly crystallised if its cations' strongest Bragg peak is over half a perfect crystal's. Glassy ones have 0.15 to 0.4 of it, and some lie between.", "The hybrid's gaps of these glasses can miss those of real films by about 2 eV either way. Silica's is 9.9 eV against a measured 8.9 (Afanas'ev and Stesmans, 2000)."], "against_photoemission": "This very pair wasn't compared. In the check's TiO₂ on Si, the barrier for holes is 1.13 eV above one group's measured value. This design may miss by another amount.", "this_stack": {"electron_barrier_ev": 0.927, "hole_barrier_ev": 3.263, "r2scan_gap_at_one_k_point_ev": 0.734}, "mean_of_all_stacks": {"electron_barrier_ev": 1.0, "hole_barrier_ev": 3.19, "percent_with_a_gap": 80.0}, "partly_crystallised": false, "strongest_bragg_peak_of_the_cations": 0.234, "mean_atom_of_the_channel_faces": {"bonds_to_insulator_anions": 2.0, "bonds_to_insulator_cations": 0.0, "bonds_along_the_face": 0.0, "share_with_under_four_bonds": 0.0}, "largest_force_left_ev_angstrom": 0.059, "quench_ps": 14.4, "structure_from_learned_potential": {"lattice_angstrom": [[10.99, 0.0, 0.0], [0.0, 10.99, 0.0], [0.0, 0.0, 31.95]], "sites_fractional": [["Si", 0.9754, 0.9966, 0.4324], ["Si", 0.2867, 0.276, 0.4284], ["Si", 0.0166, 0.539, 0.4359], ["Si", 0.2313, 0.7377, 0.4382], ["Si", 0.5307, 0.027, 0.441], ["Si", 0.7268, 0.2402, 0.4286], ["Si", 0.4806, 0.4862, 0.4278], ["Si", 0.7837, 0.7798, 0.4343], ["Ge", 0.1194, 0.3778, 0.3936], ["Si", 0.3903, 0.1256, 0.39], ["Ge", 0.1241, 0.879, 0.3925], ["Si", 0.373, 0.6373, 0.3909], ["Ge", 0.618, 0.3753, 0.3843], ["Si", 0.8729, 0.1327, 0.3878], ["Ge", 0.6236, 0.8776, 0.394], ["Si", 0.8822, 0.6379, 0.3885], ["Si", 0.0012, 0.2532, 0.3458], ["Ge", 0.2534, 0.0029, 0.3471], ["Si", 0.0051, 0.7562, 0.3443], ["Ge", 0.2501, 0.5035, 0.3466], ["Si", 0.4987, 0.2471, 0.3422], ["Ge", 0.7487, 0.0004, 0.3454], ["Si", 0.5021, 0.7528, 0.3468], ["Ge", 0.7547, 0.5062, 0.3453], ["Si", 0.1236, 0.1264, 0.301], ["Si", 0.3764, 0.3736, 0.301], ["Si", 0.1236, 0.6264, 0.301], ["Si", 0.3764, 0.8736, 0.301], ["Si", 0.6236, 0.1264, 0.301], ["Si", 0.8764, 0.3736, 0.301], ["Si", 0.6236, 0.6264, 0.301], ["Si", 0.8764, 0.8736, 0.301], ["Si", 0.9986, 0.0014, 0.2589], ["Si", 0.2514, 0.2486, 0.2589], ["Si", 0.9986, 0.5014, 0.2589], ["Si", 0.2514, 0.7486, 0.2589], ["Si", 0.4986, 0.0014, 0.2589], ["Si", 0.7514, 0.2486, 0.2589], ["Si", 0.4986, 0.5014, 0.2589], ["Si", 0.7514, 0.7486, 0.2589], ["Ge", 0.1236, 0.3736, 0.2159], ["Si", 0.3764, 0.1264, 0.2159], ["Ge", 0.1236, 0.8736, 0.2159], ["Si", 0.3764, 0.6264, 0.2159], ["Ge", 0.6236, 0.3736, 0.2159], ["Si", 0.8764, 0.1264, 0.2159], ["Ge", 0.6236, 0.8736, 0.2159], ["Si", 0.8764, 0.6264, 0.2159], ["Si", 0.9986, 0.2486, 0.172], ["Ge", 0.2514, 0.0014, 0.172], ["Si", 0.9986, 0.7486, 0.172], ["Ge", 0.2514, 0.5014, 0.172], ["Si", 0.4986, 0.2486, 0.172], ["Ge", 0.7514, 0.0014, 0.172], ["Si", 0.4986, 0.7486, 0.172], ["Ge", 0.7514, 0.5014, 0.172], ["Si", 0.1236, 0.1264, 0.129], ["Si", 0.3764, 0.3736, 0.129], ["Si", 0.1236, 0.6264, 0.129], ["Si", 0.3764, 0.8736, 0.129], ["Si", 0.6236, 0.1264, 0.129], ["Si", 0.8764, 0.3736, 0.129], ["Si", 0.6236, 0.6264, 0.129], ["Si", 0.8764, 0.8736, 0.129], ["Si", 0.002, 0.9964, 0.0859], ["Si", 0.2454, 0.252, 0.0903], ["Si", 0.9966, 0.5018, 0.0871], ["Si", 0.2491, 0.7505, 0.0869], ["Si", 0.4988, 0.9989, 0.0864], ["Si", 0.7563, 0.2447, 0.0863], ["Si", 0.5069, 0.4971, 0.0886], ["Si", 0.7428, 0.7555, 0.0876], ["Ge", 0.1129, 0.3622, 0.0461], ["Si", 0.37, 0.131, 0.0499], ["Ge", 0.1223, 0.8667, 0.0405], ["Si", 0.3835, 0.6266, 0.0499], ["Ge", 0.6327, 0.3709, 0.0443], ["Si", 0.8794, 0.1213, 0.043], ["Ge", 0.6118, 0.8683, 0.04], ["Si", 0.8717, 0.6332, 0.048], ["Si", 0.0123, 0.2282, 0.9987], ["Ge", 0.2381, 0.0241, 0.0024], ["Si", 0.9712, 0.7586, 0.0007], ["Ge", 0.2735, 0.4749, 0.0131], ["Si", 0.4811, 0.2624, 0.009], ["Ge", 0.7618, 0.9818, 0.9988], ["Si", 0.5043, 0.7187, 0.9979], ["Ge", 0.7396, 0.5249, 0.0008], ["O", 0.0117, 0.0067, 0.9107], ["O", 0.9083, 0.7995, 0.9041], ["O", 0.1923, 0.3354, 0.636], ["O", 0.8171, 0.8572, 0.7703], ["Ti", 0.8043, 0.5355, 0.8122], ["O", 0.9194, 0.616, 0.7859], ["Ti", 0.3507, 0.4525, 0.7496], ["O", 0.9485, 0.2982, 0.9625], ["O", 0.7296, 0.2393, 0.9044], ["O", 0.7729, 0.9883, 0.8492], ["Ca", 0.3275, 0.3143, 0.861], ["O", 0.0318, 0.4953, 0.6918], ["O", 0.2087, 0.9696, 0.8744], ["O", 0.5116, 0.4239, 0.7245], ["Ti", 0.1915, 0.8872, 0.7432], ["Ti", 0.9052, 0.0874, 0.6554], ["Ti", 0.6559, 0.3481, 0.8672], ["O", 0.2718, 0.7971, 0.784], ["Ti", 0.0083, 0.1114, 0.7429], ["O", 0.0288, 0.8058, 0.8316], ["O", 0.0192, 0.518, 0.8984], ["O", 0.55, 0.1665, 0.9784], ["Ca", 0.1794, 0.1442, 0.6], ["O", 0.3159, 0.2936, 0.7214], ["O", 0.2882, 0.5027, 0.8884], ["Ca", 0.5361, 0.8719, 0.5438], ["O", 0.5588, 0.0441, 0.5883], ["Ti", 0.5978, 0.5417, 0.752], ["O", 0.5977, 0.6043, 0.9885], ["O", 0.2162, 0.5904, 0.6382], ["O", 0.8712, 0.8624, 0.9892], ["O", 0.8982, 0.9313, 0.6301], ["Ca", 0.9494, 0.3071, 0.8942], ["O", 0.2018, 0.0337, 0.5379], ["O", 0.133, 0.2683, 0.5441], ["O", 0.9845, 0.4509, 0.6099], ["O", 0.9478, 0.534, 0.4817], ["O", 0.4878, 0.7993, 0.7379], ["O", 0.5147, 0.0549, 0.8852], ["O", 0.066, 0.732, 0.738], ["O", 0.5527, 0.317, 0.5276], ["Ti", 0.6191, 0.6646, 0.8603], ["Ti", 0.0727, 0.8766, 0.6537], ["O", 0.9298, 0.7038, 0.5571], ["O", 0.2921, 0.3684, 0.7944], ["Ti", 0.0765, 0.8621, 0.8812], ["O", 0.4387, 0.6977, 0.6565], ["O", 0.9469, 0.2261, 0.7032], ["O", 0.033, 0.0183, 0.6892], ["O", 0.8101, 0.392, 0.8454], ["Ca", 0.4756, 0.0026, 0.7295], ["O", 0.4382, 0.7464, 0.955], ["Ca", 0.7484, 0.2698, 0.7252], ["O", 0.8631, 0.1234, 0.7716], ["O", 0.2519, 0.5574, 0.7238], ["O", 0.5057, 0.3016, 0.9088], ["O", 0.4982, 0.9793, 0.4861], ["Ti", 0.1514, 0.4598, 0.6043], ["Ti", 0.9623, 0.3615, 0.6587], ["O", 0.741, 0.5093, 0.5402], ["O", 0.2595, 0.2149, 0.4738], ["O", 0.3911, 0.7446, 0.5721], ["O", 0.2655, 0.5125, 0.5663], ["Ti", 0.1353, 0.6262, 0.6903], ["Ti", 0.5889, 0.1636, 0.9219], ["Ca", 0.3261, 0.3602, 0.5252], ["Ca", 0.2105, 0.8287, 0.5466], ["Ca", 0.8556, 0.6133, 0.6921], ["O", 0.7248, 0.0103, 0.9445], ["O", 0.6593, 0.7993, 0.8961], ["Ca", 0.4513, 0.5078, 0.9329], ["O", 0.4837, 0.4981, 0.6122], ["O", 0.3756, 0.2328, 0.5844], ["O", 0.8011, 0.6217, 0.8658], ["O", 0.0186, 0.0714, 0.4734], ["O", 0.6224, 0.0675, 0.7769], ["Ca", 0.689, 0.4766, 0.6124], ["O", 0.7562, 0.6711, 0.6335], ["O", 0.2384, 0.5498, 0.9663], ["O", 0.9663, 0.203, 0.6236], ["O", 0.7327, 0.4467, 0.7661], ["O", 0.747, 0.1153, 0.6729], ["Ca", 0.3871, 0.8697, 0.8994], ["Ti", 0.5292, 0.2044, 0.5728], ["Ti", 0.1382, 0.1455, 0.5068], ["O", 0.1204, 0.133, 0.9826], ["O", 0.2088, 0.8323, 0.6894], ["O", 0.049, 0.9516, 0.7666], ["Ti", 0.7799, 0.9072, 0.8996], ["O", 0.6566, 0.6404, 0.7115], ["Ti", 0.6012, 0.0722, 0.6456], ["O", 0.1349, 0.6239, 0.4457], ["O", 0.6607, 0.6355, 0.8044], ["O", 0.0055, 0.6711, 0.9624], ["O", 0.8094, 0.4062, 0.6699], ["Ti", 0.3732, 0.6171, 0.6063], ["O", 0.5598, 0.5166, 0.4706], ["O", 0.1804, 0.746, 0.9031], ["O", 0.4869, 0.1371, 0.6762], ["O", 0.7594, 0.3248, 0.4699], ["O", 0.6067, 0.2624, 0.6171], ["O", 0.4637, 0.7185, 0.8503], ["O", 0.2742, 0.0369, 0.7437], ["Ti", 0.5098, 0.0802, 0.8259], ["O", 0.7966, 0.5337, 0.9488], ["Ti", 0.2697, 0.2063, 0.766], ["O", 0.2702, 0.7901, 0.4819], ["Ti", 0.4265, 0.7628, 0.7925], ["O", 0.7169, 0.8298, 0.5698], ["Ti", 0.1729, 0.5812, 0.9147], ["O", 0.1567, 0.2304, 0.8935], ["O", 0.5833, 0.252, 0.8314], ["O", 0.5894, 0.5105, 0.8795], ["Ti", 0.8326, 0.7831, 0.601], ["Ti", 0.6568, 0.4166, 0.5014], ["O", 0.8774, 0.891, 0.4468], ["O", 0.3921, 0.3707, 0.9897], ["O", 0.6342, 0.1356, 0.446], ["O", 0.2885, 0.0077, 0.9504], ["Ca", 0.4098, 0.3269, 0.6538], ["Ti", 0.8966, 0.6215, 0.9145], ["O", 0.1061, 0.2054, 0.7733], ["Ti", 0.5544, 0.7585, 0.6858], ["O", 0.7609, 0.7136, 0.4798], ["Ti", 0.851, 0.623, 0.5168], ["O", 0.3687, 0.1504, 0.8125], ["O", 0.5902, 0.9175, 0.6709], ["O", 0.0092, 0.7221, 0.6564], ["O", 0.3752, 0.3902, 0.4466], ["O", 0.4707, 0.9229, 0.8119], ["Ti", 0.1583, 0.0818, 0.9146], ["O", 0.4451, 0.5823, 0.7776], ["Ti", 0.9674, 0.781, 0.7799], ["Ti", 0.7682, 0.001, 0.792], ["O", 0.1502, 0.9225, 0.6096]]}, "structure_after_r2scan": {"lattice_angstrom": [[10.99, 0.0, 0.0], [0.0, 10.99, 0.0], [0.0, 0.0, 31.95]], "sites_fractional": [["Si", 0.9751, 0.9917, 0.4286], ["Si", 0.2885, 0.2745, 0.4262], ["Si", 0.02, 0.5348, 0.4309], ["Si", 0.2323, 0.7353, 0.4337], ["Si", 0.5289, 0.0244, 0.4371], ["Si", 0.7252, 0.237, 0.4251], ["Si", 0.4815, 0.4843, 0.4248], ["Si", 0.7864, 0.7733, 0.4305], ["Ge", 0.12, 0.3722, 0.3922], ["Si", 0.3897, 0.1244, 0.3884], ["Ge", 0.1242, 0.8775, 0.3902], ["Si", 0.376, 0.6368, 0.3891], ["Ge", 0.6181, 0.3739, 0.3822], ["Si", 0.8736, 0.1314, 0.3863], ["Ge", 0.6231, 0.8726, 0.3931], ["Si", 0.8836, 0.6338, 0.3857], ["Si", 0.0007, 0.2515, 0.3444], ["Ge", 0.2533, 0.0031, 0.3456], ["Si", 0.0051, 0.7554, 0.3428], ["Ge", 0.2507, 0.5024, 0.3458], ["Si", 0.4976, 0.2457, 0.341], ["Ge", 0.7479, 0.9989, 0.3447], ["Si", 0.5024, 0.7521, 0.3451], ["Ge", 0.7545, 0.5052, 0.3437], ["Si", 0.1236, 0.1264, 0.301], ["Si", 0.3764, 0.3736, 0.301], ["Si", 0.1236, 0.6264, 0.301], ["Si", 0.3764, 0.8736, 0.301], ["Si", 0.6236, 0.1264, 0.301], ["Si", 0.8764, 0.3736, 0.301], ["Si", 0.6236, 0.6264, 0.301], ["Si", 0.8764, 0.8736, 0.301], ["Si", 0.9986, 0.0014, 0.2589], ["Si", 0.2514, 0.2486, 0.2589], ["Si", 0.9986, 0.5014, 0.2589], ["Si", 0.2514, 0.7486, 0.2589], ["Si", 0.4986, 0.0014, 0.2589], ["Si", 0.7514, 0.2486, 0.2589], ["Si", 0.4986, 0.5014, 0.2589], ["Si", 0.7514, 0.7486, 0.2589], ["Ge", 0.1236, 0.3736, 0.2159], ["Si", 0.3764, 0.1264, 0.2159], ["Ge", 0.1236, 0.8736, 0.2159], ["Si", 0.3764, 0.6264, 0.2159], ["Ge", 0.6236, 0.3736, 0.2159], ["Si", 0.8764, 0.1264, 0.2159], ["Ge", 0.6236, 0.8736, 0.2159], ["Si", 0.8764, 0.6264, 0.2159], ["Si", 0.9986, 0.2486, 0.172], ["Ge", 0.2514, 0.0014, 0.172], ["Si", 0.9986, 0.7486, 0.172], ["Ge", 0.2514, 0.5014, 0.172], ["Si", 0.4986, 0.2486, 0.172], ["Ge", 0.7514, 0.0014, 0.172], ["Si", 0.4986, 0.7486, 0.172], ["Ge", 0.7514, 0.5014, 0.172], ["Si", 0.1236, 0.1264, 0.129], ["Si", 0.3764, 0.3736, 0.129], ["Si", 0.1236, 0.6264, 0.129], ["Si", 0.3764, 0.8736, 0.129], ["Si", 0.6236, 0.1264, 0.129], ["Si", 0.8764, 0.3736, 0.129], ["Si", 0.6236, 0.6264, 0.129], ["Si", 0.8764, 0.8736, 0.129], ["Si", 0.0017, 0.9957, 0.0855], ["Si", 0.2445, 0.2526, 0.0893], ["Si", 0.9971, 0.5018, 0.0862], ["Si", 0.2491, 0.7497, 0.0859], ["Si", 0.4987, 0.9984, 0.0856], ["Si", 0.7555, 0.2447, 0.0859], ["Si", 0.5068, 0.4978, 0.0878], ["Si", 0.7428, 0.7553, 0.0867], ["Ge", 0.1133, 0.3637, 0.0435], ["Si", 0.3689, 0.1304, 0.0487], ["Ge", 0.1212, 0.8665, 0.0386], ["Si", 0.3831, 0.6256, 0.0477], ["Ge", 0.6321, 0.3706, 0.0428], ["Si", 0.8791, 0.1201, 0.0422], ["Ge", 0.6122, 0.8686, 0.0378], ["Si", 0.8715, 0.6341, 0.0464], ["Si", 0.0106, 0.2258, 0.9975], ["Ge", 0.2358, 0.0249, 0.0013], ["Si", 0.9679, 0.7604, 0.9981], ["Ge", 0.2749, 0.4745, 0.0102], ["Si", 0.4795, 0.2615, 0.0074], ["Ge", 0.7649, 0.9808, 0.9972], ["Si", 0.5056, 0.7162, 0.9959], ["Ge", 0.7387, 0.5254, 0.9998], ["O", 0.0034, 0.9975, 0.9069], ["O", 0.9226, 0.7886, 0.8975], ["O", 0.194, 0.3397, 0.6315], ["O", 0.8251, 0.858, 0.7712], ["Ti", 0.8095, 0.5334, 0.8122], ["O", 0.9362, 0.6118, 0.792], ["Ti", 0.3616, 0.4637, 0.7488], ["O", 0.9458, 0.2913, 0.9601], ["O", 0.7297, 0.2381, 0.9009], ["O", 0.7934, 0.9944, 0.8505], ["Ca", 0.3269, 0.3038, 0.86], ["O", 0.0525, 0.4915, 0.679], ["O", 0.2087, 0.9692, 0.8731], ["O", 0.5157, 0.4458, 0.7182], ["Ti", 0.2184, 0.9006, 0.7409], ["Ti", 0.9153, 0.084, 0.6508], ["Ti", 0.6498, 0.3491, 0.8658], ["O", 0.2821, 0.7998, 0.7814], ["Ti", 0.0225, 0.1095, 0.737], ["O", 0.0463, 0.8149, 0.824], ["O", 0.0223, 0.5117, 0.8963], ["O", 0.5453, 0.1671, 0.9752], ["Ca", 0.182, 0.1441, 0.5959], ["O", 0.326, 0.3072, 0.7176], ["O", 0.2914, 0.4953, 0.8838], ["Ca", 0.5396, 0.8768, 0.5406], ["O", 0.5549, 0.0463, 0.5866], ["Ti", 0.6117, 0.5511, 0.7485], ["O", 0.5995, 0.6035, 0.9839], ["O", 0.2501, 0.5966, 0.6438], ["O", 0.8693, 0.8604, 0.9795], ["O", 0.9128, 0.9268, 0.6254], ["Ca", 0.9443, 0.3045, 0.893], ["O", 0.2123, 0.0242, 0.5352], ["O", 0.1301, 0.2528, 0.5385], ["O", 0.9859, 0.4453, 0.6031], ["O", 0.9532, 0.5242, 0.4771], ["O", 0.4947, 0.7985, 0.7329], ["O", 0.5175, 0.0553, 0.8815], ["O", 0.0204, 0.7106, 0.7256], ["O", 0.5464, 0.3092, 0.5231], ["Ti", 0.6305, 0.6687, 0.8601], ["Ti", 0.0818, 0.8698, 0.6491], ["O", 0.9316, 0.7028, 0.5507], ["O", 0.3106, 0.3666, 0.7922], ["Ti", 0.0807, 0.8547, 0.8764], ["O", 0.4688, 0.7017, 0.6493], ["O", 0.9588, 0.2231, 0.6979], ["O", 0.0458, 0.0194, 0.683], ["O", 0.8065, 0.3882, 0.8428], ["Ca", 0.5041, 0.0043, 0.729], ["O", 0.441, 0.7433, 0.9521], ["Ca", 0.7661, 0.2707, 0.7226], ["O", 0.882, 0.1194, 0.7678], ["O", 0.2457, 0.5642, 0.7295], ["O", 0.509, 0.2999, 0.9054], ["O", 0.4963, 0.9778, 0.4825], ["Ti", 0.1508, 0.4832, 0.612], ["Ti", 0.9688, 0.3564, 0.6513], ["O", 0.743, 0.5023, 0.5361], ["O", 0.2665, 0.2127, 0.4718], ["O", 0.3985, 0.7411, 0.5665], ["O", 0.2522, 0.523, 0.5686], ["Ti", 0.1463, 0.6325, 0.6905], ["Ti", 0.5936, 0.1595, 0.9204], ["Ca", 0.3077, 0.3633, 0.5267], ["Ca", 0.2168, 0.8213, 0.5428], ["Ca", 0.872, 0.6117, 0.6829], ["O", 0.7275, 0.017, 0.9428], ["O", 0.6813, 0.8043, 0.8941], ["Ca", 0.4528, 0.5067, 0.9315], ["O", 0.4887, 0.4944, 0.604], ["O", 0.3732, 0.2364, 0.5828], ["O", 0.8031, 0.6153, 0.8657], ["O", 0.0234, 0.0629, 0.4695], ["O", 0.6449, 0.0758, 0.7774], ["Ca", 0.6945, 0.4766, 0.6084], ["O", 0.7654, 0.6721, 0.6264], ["O", 0.2434, 0.5457, 0.9618], ["O", 0.9727, 0.1974, 0.6175], ["O", 0.7409, 0.4516, 0.762], ["O", 0.7587, 0.119, 0.6679], ["Ca", 0.3823, 0.8684, 0.9001], ["Ti", 0.5257, 0.2054, 0.57], ["Ti", 0.1465, 0.1317, 0.5025], ["O", 0.1158, 0.1288, 0.9796], ["O", 0.2054, 0.8165, 0.6913], ["O", 0.0669, 0.9445, 0.7575], ["Ti", 0.8037, 0.9106, 0.9012], ["O", 0.6788, 0.6495, 0.7087], ["Ti", 0.6086, 0.0815, 0.6429], ["O", 0.1369, 0.6207, 0.4403], ["O", 0.6707, 0.6382, 0.8032], ["O", 0.0072, 0.671, 0.9602], ["O", 0.8176, 0.4043, 0.6653], ["Ti", 0.3849, 0.6193, 0.6033], ["O", 0.5608, 0.5137, 0.4676], ["O", 0.1873, 0.7381, 0.8967], ["O", 0.5029, 0.1462, 0.6767], ["O", 0.7566, 0.3211, 0.4667], ["O", 0.6091, 0.2636, 0.6133], ["O", 0.477, 0.7313, 0.8475], ["O", 0.2987, 0.0446, 0.7357], ["Ti", 0.5191, 0.0854, 0.8235], ["O", 0.8005, 0.5259, 0.9476], ["Ti", 0.2853, 0.2155, 0.7615], ["O", 0.2692, 0.787, 0.4779], ["Ti", 0.4394, 0.7683, 0.7903], ["O", 0.726, 0.8431, 0.5653], ["Ti", 0.1779, 0.5744, 0.9105], ["O", 0.1507, 0.2218, 0.8903], ["O", 0.5802, 0.2584, 0.8272], ["O", 0.5891, 0.5141, 0.8774], ["Ti", 0.8409, 0.7851, 0.5945], ["Ti", 0.6535, 0.4104, 0.4986], ["O", 0.8774, 0.8862, 0.4429], ["O", 0.3912, 0.3679, 0.9864], ["O", 0.6348, 0.1302, 0.4415], ["O", 0.2831, 0.0032, 0.9487], ["Ca", 0.4144, 0.3329, 0.6512], ["Ti", 0.9024, 0.6153, 0.9145], ["O", 0.1221, 0.2061, 0.766], ["Ti", 0.573, 0.7646, 0.6827], ["O", 0.7655, 0.7035, 0.4758], ["Ti", 0.8558, 0.6122, 0.5123], ["O", 0.3749, 0.1458, 0.8086], ["O", 0.6046, 0.9244, 0.6683], ["O", 0.0325, 0.7124, 0.6429], ["O", 0.3731, 0.3918, 0.4425], ["O", 0.4877, 0.9288, 0.8032], ["Ti", 0.1495, 0.0759, 0.9136], ["O", 0.4564, 0.5882, 0.7759], ["Ti", 0.9694, 0.772, 0.7755], ["Ti", 0.7869, 0.0051, 0.7937], ["O", 0.1701, 0.9189, 0.6084]]}, "definitions": "The barrier for holes is the channel's valence edge less the insulator's, and that for electrons is the insulator's conduction edge less the channel's. By our own rule, the glass's valence edge passes over one filled level for every 20 anions, which in oxides usually puts it 0.2 to 0.7 eV under the highest, and with nitrogen can put it further. Its conduction edge passes over up to as many empty levels that are spread over fewer than ten atoms.", "run_times": ["r²SCAN and HSE06 on the channel's crystal in our DFT code (8 atoms): 120 s on 16 vCPUs (Intel Xeon).", "melt, quench and vibrations of the glass with PET-MAD, 6 runs (108 atoms): 1,785 to 2,761 s each on 4 vCPUs (AMD EPYC).", "r²SCAN relaxation of the glass in our DFT code, 6 runs (108 atoms): 298 to 961 s each on 16 vCPUs (Intel Xeon).", "levels of the glass in our DFT code, once with HSE06 and twice with dielectric-dependent PBE0, 6 runs (108 atoms): 415 to 753 s each on 16 vCPUs (Intel Xeon).", "melt and quench of the insulator on the channel with PET-MAD, 10 runs (223 atoms): 451 to 1,627 s each on 16 vCPUs (AMD EPYC, Intel Xeon).", "r²SCAN relaxation of the stack in our DFT code, 10 runs (223 atoms): 188 to 380 s each on 16 vCPUs (AMD EPYC, Intel Xeon)."]}